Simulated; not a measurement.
{"formula": "Mn3Fe2O8", "space_group": "Pmn2_1", "property": "magnetic ground state among collinear orders", "method": {"name": "r²SCAN+U (U = 1.7 eV on Mn and 2.5 eV on Fe)", "program": "dft", "known_error": "On oxides and halides with a U in our tests, it told rightly whether a magnet has a net moment or is an antiferromagnet in 158 of 184, missed measured ordered moments by 0.3 μB on average, and gave an order to 10 of 11 that really have none. Its competing phases and elements may have used any of our builds. Put on one zero, their energies agreed within 0.13 meV per atom in nine of ten, but about one magnetic run in fifty ended in another state."}, "notes": ["The moments are spins alone, and a site's is that within a sphere whose radius is about 0.4 of its atom's shortest bond.", "A label such as Mn1 counts that element's sites, in the structure's order.", "In our tests on oxides, the gap in r²SCAN with a U missed measured ones by 0.5 eV on average, and was about as often too wide as too narrow."], "caution": "Some of these results are doubtful; see the notes after them.", "structure": {"cell": {"a": 5.728, "b": 5.139, "c": 9.188}, "sites": [["Mn", "2a", 0, 0.1849, 0], ["Mn", "4b", 0.2434, 0.3213, 0.4947], ["Fe", "2a", 0, 0.8067, 0.6736], ["Fe", "2a", 0, 0.8149, 0.2889], ["O", "2a", 0, 0.1727, 0.3852], ["O", "2a", 0, 0.4534, 0.6119], ["O", "2a", 0, 0.5552, 0.1132], ["O", "2a", 0, 0.8276, 0.8798], ["O", "4b", 0.2285, 1.0022, 0.1192], ["O", "4b", 0.2442, 0.3454, 0.8913]], "relaxed_in": "r²SCAN+U (U = 1.7 eV on Mn and 2.5 eV on Fe)", "starting_structure": "a guess, made by putting other elements into another crystal's structure, and relaxing or resizing it with learned potentials"}, "values": {"magnetic_order": "ferrimagnetic", "kind_of_order_is_decided_in_this_method": true, "net_moment_μB_per_formula_unit": 1.0, "magnetisation_T": 0.086, "site_moments_μB": {"Mn1": 3.26, "Mn2": 2.91, "Fe1": -3.72, "Fe2": -3.83, "O1": -0.07, "O2": -0.14, "O3": -0.07, "O4": -0.08, "O5": -0.2, "O6": -0.15}, "list_of_orders": [{"order": "the ground state's order (spins opposed in none of the Mn2–Mn2 pairs at 2.81 Å, none of the Mn1–Mn2 pairs at 2.97 Å, all of the Fe2–Mn2 pairs at 3.15 Å, all of the Fe1–Mn1 pairs at 3.27 Å, all of the Fe2–Mn1 pairs at 3.49 Å and all at 4.28 Å)", "energy_meV_per_magnetic_atom": -126}, {"order": "spins opposed in half of the Mn2–Mn2 pairs at 2.81 Å, 1/4 of the Mn1–Mn2 pairs at 2.97 Å, 3/4 of the Fe2–Mn2 pairs at 3.15 Å, all of the Fe1–Mn1 pairs at 3.27 Å, all of the Fe2–Mn1 pairs at 3.49 Å and all at 4.28 Å", "energy_meV_per_magnetic_atom": -109}, {"order": "spins opposed in none of the Mn2–Mn2 pairs at 2.81 Å, none of the Mn1–Mn2 pairs at 2.97 Å, none of the Fe2–Mn2 pairs at 3.15 Å, all of the Fe1–Mn1 pairs at 3.27 Å, all of the Fe2–Mn1 pairs at 3.49 Å and none at 4.28 Å", "energy_meV_per_magnetic_atom": -109}, {"order": "parallel spins", "energy_meV_per_magnetic_atom": 0}]}, "ground_state": {"method": "r²SCAN+U", "program": "dft", "energy_above_hull_meV_per_atom": 35}, "notes_on_the_results": {"notes": ["By their coarse meshes of k-points, the list's energies can be several meV off.", "Spins are parallel out to 2.99 Å, and opposed in all of the Fe2–Mn2 pairs at 3.16 Å and in all of the Fe2–Mn1 pairs at 3.27 Å. The pairs that O bridges at over 140° are Fe–O–Mn at 4.19 Å (158°), all opposed.", "This is the lowest state found from 86 collinear starts. The list's distances and energies, per Mn or Fe atom, are from rougher runs with fewer k-points, on the structure relaxed from parallel spins. With the two compared states relaxed and with the full k-points, this state lies 155 meV per Mn or Fe atom below parallel spins. The list leaves out further states, from −109 up.", "The electrons with a U may settle in several states, and this is the lowest that a search found in this cell."]}}